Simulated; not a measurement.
{"formula": "La6CSe3S2", "space_group": "C2/m", "property": "relaxed structure and formation energy", "method": {"name": "r²SCAN+rVV10", "program": "dft"}, "notes": ["A learned potential took the relaxation's first steps, and DFT finished it. No distortion of lower symmetry was looked for, except any that an order of spins or orbitals brings, so the crystal may be unstable against one.", "The hull is built from a list of measured and predicted phases of these elements, in the same method. Most of those were relaxed by a learned potential and then loosely by DFT, which in a few left the potential's cell as it was.", "The states at the Fermi level are averaged over about 0.1 eV.", "A label such as La1 counts that element's sites, in the structure's order.", "Our list of phases has no other structure of this formula, so none was compared."], "values": {"formation_energy_eV_per_atom": -2.028, "energy_above_hull_meV_per_atom": 0, "cohesive_energy_eV_per_atom": 5.97, "band_gap_eV": 0.0, "states_at_fermi_level_per_eV_per_atom": 0.4, "unenhanced_sommerfeld_coefficient_mJ_per_K2_per_mol_of_atoms": 0.95, "density_g_per_cm3": 6.09, "volume_Å3_per_atom": 26.03, "magnetic_order": "none", "dimensions_of_bonding": 3, "is_polar": false, "nearest_neighbours_Å": {"La–C": 2.72, "La–S": 2.92, "La–Se": 3.03}, "neighbours": {"La1": "1 C at 2.74 Å, 2 S at 2.93 Å, 3 Se (2 at 3.06 and 1 at 3.19 Å) and 4 La (2 at 3.82 and 2 at 3.89 Å) [LaCS₂Se₃ octahedron, angles 84 to 94°]", "La2": "1 C at 2.72 Å, 2 S at 2.92 and 2.93 Å, 3 Se (2 at 3.03 and 1 at 3.16 Å) and 4 La (1 at 3.81, 1 at 3.82 and 2 at 3.89 Å) [LaCS₂Se₃ octahedron, angles 83 to 95°]", "C": "6 La (4 at 2.72 and 2 at 2.74 Å)", "Se1": "6 La (4 at 3.03 and 2 at 3.19 Å)", "Se2": "6 La (2 at 3.03, 2 at 3.06 and 2 at 3.16 Å)", "S": "6 La (2 at 2.92 and 4 at 2.93 Å)"}, "lowest_mixture_of_other_formulas": [{"formula": "La6CSe5", "space_group": "C2/m", "share_of_atoms": 0.6, "formation_energy_eV_per_atom": -1.952, "structure_is_by_analogy": true}, {"formula": "La6CS5", "space_group": "C2/m", "share_of_atoms": 0.4, "formation_energy_eV_per_atom": -2.115, "structure_is_from": "Alexandria"}], "energy_above_that_mixture_meV_per_atom": -11}, "structure": {"cell": {"a": 7.211, "b": 12.483, "c": 7.345, "beta": 109.1}, "sites": [["La", "4i", 0.2369, 0, 0.7755], ["La", "8j", 0.2297, 0.156, 0.2213], ["C", "2a", 0, 0, 0], ["Se", "2d", 0, 0.5, 0.5], ["Se", "4h", 0, 0.1723, 0.5], ["S", "4g", 0, 0.3341, 0]], "relaxed_in": "r²SCAN+rVV10", "before_relaxation": {"source": "a calculated one from the Alexandria database", "space_group": "C2/m", "cell": {"a": 7.23, "b": 12.516, "c": 7.374, "beta": 109.05}, "sites": [["La", "4i", 0.2368, 0, 0.7764], ["La", "8j", 0.2294, 0.1559, 0.221], ["C", "2a", 0, 0, 0], ["Se", "2d", 0, 0.5, 0.5], ["Se", "4h", 0, 0.172, 0.5], ["S", "4g", 0, 0.3339, 0]]}}, "notes_on_the_results": {"notes": ["Through its 1 C, 3 Se and 2 S, each La shares edges with 12 La, and corners with 6 La (La–C/S/Se–La 172 to 180°).", "The formation energy is relative to double hcp La, graphite, trigonal Se and orthorhombic S₈.", "The relaxed crystal is itself among the listed phases, one from Alexandria.", "No lower state came from starting with parallel spins."], "on_the_method": {"known_error": "On compounds with a large volume per atom in our tests, it missed measured formation enthalpies by 0.06 eV per atom and volumes by 1.7% on average. Its competing phases and elements may have used any of our builds. Put on one zero, their energies agreed within 0.13 meV per atom in nine of ten, but about one magnetic run in fifty ended in another state."}}, "run_times": {"relaxation_and_ground_state": ["The learned potential PET-MAD, first guess at the structure, which DFT may not use (12 atoms): 14 s on 4 vCPUs (AMD EPYC).", "r²SCAN+rVV10 single point, 2 runs (12 atoms): 16 s (96 k-points, light settings) and 26 s (32 k-points, spin-polarised) on 4 vCPUs (AMD EPYC).", "r²SCAN+rVV10 single point, 3 runs (12 atoms): from 12 s (96 k-points, spin-polarised, light settings) to 17 s (288 k-points) on 16 vCPUs (AMD EPYC), summing to 42 s.", "r²SCAN+rVV10 relaxation (12 atoms, 5×5×5 k-mesh, 5 steps): 17 s on 16 vCPUs (AMD EPYC).", "r²SCAN+rVV10 single point with band energies (12 atoms, 160 k-points, bands at 241 k-points): 23 s on 16 vCPUs (AMD EPYC).", "Together these used 26 vCPU-minutes."]}}